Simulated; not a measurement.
{"formula": "Rb2LuScS4", "space_group": "P-3m1", "property": "refractive index and optical absorption", "method": {"name": "r²SCAN+rVV10 by independent particles, moved to HSE06's gap, without excitons, local fields, phonons or spin–orbit coupling", "program": "dft", "known_error": "In our tests on 54 crystals with direct gaps over 1.2 eV, it missed the refractive index measured below the gap by 3% on average, while Abbe numbers were about a quarter too high, and absorption near the edge was often only half the measured."}, "notes": ["The onsets share the error of HSE06's gap. In our tests on 150 semiconductors to which it gave 1 to 4 eV, HSE06 missed the measured gap by 0.3 eV on average, and was up to about 1 eV too narrow in ionic ones.", "The remaining notes are on the crystal's structure and ground state.", "The gap in r²SCAN+rVV10 is typically 20 to 30% too narrow, by our tests."], "caution": "Some of these results are doubtful; see the notes after them.", "values": {"refractive_index_at_long_wavelengths": 2.19, "electronic_permittivity": 4.82, "refractive_index_at_589_nm": 2.29, "refractive_index_at_589_nm_by_polarisation": {"across c": 2.33, "along c": 2.21}, "birefringence_at_long_wavelengths": 0.095, "birefringence_at_589_nm": 0.121, "abbe_number": 16, "onset_of_direct_absorption_at_1_per_μm_eV": 3.8, "onset_above_band_gap_eV": 0.83, "onset_of_direct_absorption_at_10_per_μm_eV": 3.91, "direct_absorption_at_589_nm_per_μm": 0, "efficiency_of_an_ideal_solar_cell_0.5_μm_thick_by_direct_absorption_percent": 0.2}, "structure": {"cell": {"a": 3.89, "c": 15.142}, "sites": [["Rb", "2d", "1/3", "2/3", 0.2531], ["Lu", "1a", 0, 0, 0], ["Sc", "1b", 0, 0, 0.5], ["S", "2d", "1/3", "2/3", 0.5906], ["S", "2d", "1/3", "2/3", 0.9029]], "relaxed_in": "r²SCAN+rVV10", "starting_structure": "a calculated one from the Open Quantum Materials Database"}, "ground_state": {"method": "r²SCAN+rVV10", "program": "dft", "energy_above_hull_meV_per_atom": 4, "magnetic_order": "none"}, "notes_on_the_results": {"notes": ["Every transition is moved up by 0.91 eV, which makes the least direct gap 3.74 eV, as in HSE06. The band gap in HSE06 is 2.97 eV, and without phonons nothing is absorbed between the two.", "The transition across r²SCAN+rVV10's least direct gap, at Γ, is forbidden or nearly so: its Kane energy 2|p|²/m is under 0.01 eV. The first transition at that point whose mean Kane energy is 1 eV or more lies 0.08 eV higher.", "Some polarisation reaches 1 per μm at 3.79 eV, and at 3.88 eV all of them do, a spread of 0.08 eV. By axis, it is first reached at 3.79 eV across c and 3.88 eV along c.", "Up to 11 eV, the mean ε₂, smoothed by 0.1 eV, has 5 peaks, of which the lowest in energy and the most prominent are 5.5 at 4.9 eV, 6.1 at 5.9 eV, 5.7 at 8.2 eV and 6.1 at 9.0 eV.", "Sunlight (AM1.5G) offers 2.1 mA/cm² above the band gap of 2.97 eV, of which a film 500 nm thick on a mirror, with no reflection at its front, absorbs 0.1 by direct transitions. With only the radiative loss of a perfect absorber with that gap, a film's efficiency would be 0.2%. With so indirect a gap a real film also absorbs with a phonon's help, as silicon does, and could be far more efficient.", "Spin–orbit coupling, which is left out, narrows the band gap by 0.05 eV, and may move the onsets by as much."]}, "run_times": {"this_property": ["HSE06 single point with band energies (8 atoms, 72 k-points, bands at 1 k-point): 28 s on 16 vCPUs (Intel Xeon).", "r²SCAN+rVV10 single point with independent-particle optics (8 atoms, 98 k-points, 86 bands, k·p interpolation between the k-points): 51 s on 4 vCPUs (Intel Xeon).", "r²SCAN+rVV10 single point with independent-particle optics (8 atoms, 98 k-points, 1 k-point for the optics, 27 empty bands): 22 s on 4 vCPUs (Intel Xeon).", "Together these used 12 vCPU-minutes."]}}